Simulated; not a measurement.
{"formula": "Ni3ZnB", "space_group": "Pmma", "property": "electric field gradients and quadrupole couplings", "method": {"name": "r²SCAN", "program": "our DFT code", "known_error": "In our tests on 74 crystals, 83 quadrupole couplings of various elements lay typically 10% from the measured ones, and within 25% four times in five, though small ones can be far off."}, "notes": ["The gradients are for atoms at rest. Vzz is the tensor's principal value of largest size. A coupling is the size of eQVzz/h, for the isotope's tabulated quadrupole moment Q (Stone, IAEA, INDC(NDS)-0833, 2021). A site's number counts its element's sites in the structure's order."], "caution": "Some of these results are doubtful; see the notes after them.", "values": {"sites": {"Ni1": {"Vzz_1e21_V_per_m2": -1.7, "asymmetry": 0.61, "isotope": "61Ni", "quadrupole_coupling_size_MHz": 6.67, "highest_NQR_line_MHz": 3.53}, "Ni2": {"Vzz_1e21_V_per_m2": 2.1, "asymmetry": 0.03, "isotope": "61Ni", "quadrupole_coupling_size_MHz": 8.23, "highest_NQR_line_MHz": 4.12}, "Zn": {"Vzz_1e21_V_per_m2": 0.23, "asymmetry": 0.62, "isotope": "67Zn", "quadrupole_coupling_size_MHz": 0.69, "highest_NQR_line_MHz": 0.194}, "B": {"Vzz_1e21_V_per_m2": 0.53, "asymmetry": 0.88, "Vzz_axis": "along b", "isotope": "11B", "quadrupole_coupling_size_MHz": 0.523, "highest_NQR_line_MHz": 0.293}}}, "structure": {"cell": {"a": 6.767, "b": 2.488, "c": 5.882}, "sites": [["Ni", "2e", 0.25, 0, 0.0528], ["Ni", "4i", 0.0516, 0, 0.7173], ["Zn", "2f", 0.25, 0.5, 0.4287], ["B", "2b", 0, 0.5, 0]], "relaxed_in": "r²SCAN", "starting_structure": "a calculated one from the Alexandria database"}, "ground_state": {"method": "r²SCAN", "program": "our DFT code", "energy_above_hull_meV_per_atom": 81, "magnetic_order": "none"}, "notes_on_the_results": {"notes": ["By Löwdin's projections, B's p orbital along the axis of Vzz holds 0.85 electrons, and the two across it 1.00 each on average. These counts move charge from anions to cations, so they compare only between sites with like neighbours, and to about 0.03 electron. In our tests an imbalance of under 0.2 electron followed the gradient poorly.", "The gradient at Ni1 and Ni2 is less sure than the known error says. In our repeats of gradients over 0.3 × 10²¹ V/m² that passed our other checks, our DFT code's and VASP's sizes differed by over a quarter at 17 of 48 sites of Ni and 12 of 44 of Ir, against 4% of all others.", "At Ni1, Ni2 and Zn, a coarser mesh of k-points may change the gradient by up to a quarter, or by 0.04 × 10²¹ V/m² where it is small.", "Where the asymmetry is near 1, Vzz's sign and axis say little."]}, "run_times": {"this_property": ["Our DFT code, r²SCAN single point with electric field gradients, 2 runs (10 atoms): 14 s (1,872 k-points) and 26 s (3,960 k-points) on 16 vCPUs (AMD EPYC).", "Our DFT code, r²SCAN single point (10 atoms, 840 k-points): 59 s on 4 vCPUs (Intel Xeon).", "Together these used 15 vCPU-minutes."]}}